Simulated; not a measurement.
{"formula": "Ca2NCl", "space_group": "R-3m", "property": "effective masses", "method": {"name": "r²SCAN without spin–orbit coupling or phonons, as the bare bands' conductivity masses, averaged over each edge's carriers at 300 K", "program": "Our DFT code and BoltzTraP2 26.3.1", "known_error": "We have no test on bands as narrow as its holes', whose masses depend strongly on the functional, and whose real carriers often hop as small polarons, while in our tests the electrons' masses of 12 semiconductors were 8% off HSE06's."}, "notes": ["A carrier's mass is the harmonic mean over directions.", "The distance to the next band is the least at one k-point, among the states within 0.1 eV of the edge.", "Coordinates of k are in the reciprocal axes of the conventional cell.", "The remaining notes are on the crystal's structure and ground state.", "The gap in r²SCAN is typically 20 to 30% too narrow, by our tests."], "structure": {"cell": {"a": 3.647, "c": 19.728}, "sites": [["Ca", "6c", 0, 0, 0.2713], ["N", "3a", 0, 0, 0], ["Cl", "3b", 0, 0, 0.5]], "relaxed_in": "r²SCAN", "starting_structure": "a calculated one from the Materials Project"}, "values": {"electron_mass_mₑ": 0.6, "electron_masses_by_direction_mₑ": {"in the ab plane": 0.6, "along c": 0.61}, "electron_density_of_states_mass_mₑ": 1.4, "effective_density_of_conduction_states_at_300_K_per_cm3": 4.3e+19, "conduction_bottom_at": "zone-boundary point k = (0, 0.5, 1)", "distance_to_the_next_conduction_band_eV": 1.75, "hole_mass_mₑ": 5.6, "hole_masses_by_direction_mₑ": {"in the ab plane": 4.0, "along c": 28}, "hole_density_of_states_mass_mₑ": 22, "effective_density_of_valence_states_at_300_K_per_cm3": 2.6e+21, "valence_top_at": "zone-boundary point k = (0, 0.5, 1)", "distance_to_the_next_valence_band_eV": 0.0}, "ground_state": {"method": "r²SCAN", "program": "our DFT code", "energy_above_hull_meV_per_atom": 0, "magnetic_order": "none"}, "notes_on_the_results": {"notes": ["The remaining notes are on the crystal's structure and ground state.", "An estimate puts this formula's other structure higher. It rests on a stored DFT result in ABINIT's r²SCAN, shifted by a fit to the scale of our DFT code's r²SCAN. Only the shift depends on a structure that a learned potential relaxed."]}, "run_times": {"this_property": ["Our DFT code, r²SCAN single point with band energies, 5 runs (4 atoms, 196 k-points): from 4 s (bands at 98 k-points) to 11 s (bands at 320 k-points) on 4 vCPUs, summing to 41 s.", "BoltzTraP2, band interpolation and Boltzmann transport (4 atoms, 3 bands, 608 irreducible k-points): 10 s on 4 vCPUs (AMD EPYC).", "Together these used 3.4 vCPU-minutes."]}}